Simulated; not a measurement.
{"formula": "HfRu", "space_group": "Pm-3m", "property": "relaxed structure and ground state", "method": {"name": "r²SCAN", "program": "VASP 6.6.1", "in_general": "The crystal is relaxed with density functional theory in VASP, a plane-wave PAW code, using r²SCAN, a meta-GGA functional, with spin. DFT starts from a learned potential's guess (PET-MAD or PET-OMat) where that lies near the starting structure, and from the starting structure too where the guess goes far. A few collinear magnetic orders are tried wherever a moment survives, and the relaxation keeps the starting symmetry unless such an order lowers it. All this is at 0 K, for perfectly ordered crystals, without zero-point energy, spin–orbit coupling, a Hubbard U or long-range dispersion forces. VASP gives the energies, forces and stresses, and our own optimiser moves the atoms and the cell, with the stress corrected for the finite cutoff.", "caveats": ["In tests, the formation energies of hafnium's oxides and nitrides differed by up to 0.07 eV per atom between programs that used the same functional."]}, "values": {"volume_Å3_per_atom": 16.79, "density_g_per_cm3": 13.82, "formation_energy_eV_per_atom": -0.883, "cohesive_energy_eV_per_atom": 7.24, "band_gap_eV": 0.0, "magnetic_order": "none"}, "structure": {"cell": {"a": 3.226}, "sites": [["Hf", "1a", 0, 0, 0], ["Ru", "1b", 0.5, 0.5, 0.5]], "relaxed_in": "r²SCAN", "starting_structure": "a measured one from the Crystallography Open Database", "before_relaxation": {"space_group": "Pm-3m", "cell": {"a": 3.233}, "sites": [["Hf", "1a", 0, 0, 0], ["Ru", "1b", 0.5, 0.5, 0.5]]}}, "measured": ["Measured at an unlisted temperature: a = 3.233 Å (Moscow university chemistry bulletin 27, 96, 1972; COD 1538250). The relaxed volume is 0.7% smaller."], "notes_on_the_results": {"notes": ["Relaxed HfRu: space group Pm-3m, 2 atoms in the primitive cell, 16.79 Å³ per atom, 13.82 g/cm³", "Neighbours: Hf has 8 Ru at 2.79 Å and 6 Hf at 3.23 Å. Ru has 8 Hf at 2.79 Å and 6 Ru at 3.23 Å.", "Formation energy: −0.883 eV per atom, from hcp Hf (space group P6_3/mmc) and hcp Ru (space group P6_3/mmc).", "Cohesive energy: 7.24 eV per atom, from free atoms. The elements' own are Hf 6.43, Ru 6.29. These all leave out spin–orbit coupling, which usually lowers a free atom's energy more than a bound one's, and so would probably lower the crystal's cohesive energy.", "Magnetism: no moments. No lower state came from starting with parallel spins. The first, coarse run had moments, which died in the relaxation.", "Band gap (r²SCAN): none, so it is a metal. Its electrons could fill whole bands, but these overlap the next by at least 1.75 eV. The density of states at the Fermi level, averaged over about 0.1 eV, is 0.17 per eV per atom."]}, "run_times": {"this_calculation": ["VASP, r²SCAN single point, 3 runs (2 atoms, light settings): from 16 s (128 k-points, spin-polarised) to 38 s (1,372 k-points, spin-polarised) on 4 vCPUs (AMD EPYC), summing to 73 s.", "The learned potential PET-OMat, finite-difference Hessian to precondition DFT's relaxation, 3 runs (2 atoms): 11 to 12 s each on 4 vCPUs (Intel Xeon), summing to 34 s.", "VASP, r²SCAN relaxation, 3 runs (2 atoms, 2 steps): from 64 s (1,372 k-points, spin-polarised) to 80 s (3,456 k-points) on 4 vCPUs (AMD EPYC), summing to 3.6 min.", "VASP, r²SCAN single point with band energies (2 atoms, 1,372 k-points, bands at 140 k-points): 45 s on 4 vCPUs (AMD EPYC).", "Together these used 24 vCPU-minutes."]}}